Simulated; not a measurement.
{"material": "CuZn(110) on Ti-ended CaTiO₃(010) (orthorhombic perovskite structure)", "family": "metal films on oxides and halides", "design": {"metal": "CuZn(110)", "substrate": "CaTiO3(010):Ti"}, "interface": "CuZn(110) on Ti-ended CaTiO₃(010) (orthorhombic perovskite structure)", "metal_structure": "caesium chloride", "model": "A clean film on a clean face, at 0 K. It is strained to a common cell with at least six of its atoms to a layer, and never to a smaller one or a multiple of that, even where the two lattices match, so it usually meets the face at many different sites. The work of adhesion is the work to part them, or twice the metal's surface energy if that is less. The contact angle follows from it by the Young–Dupré equation.", "method": "r²SCAN+rVV10 with PAW at 450 eV, in the DFT code. The learned potential PET-MAD searched for the face's reconstruction and the film's placing, and DFT relaxed the lowest that it found, with the ceramic's lower half held and the film's outer layers rigid. There is no dipole correction. Each material's crystal and surface energy, and an insulator's band edges, were calculated once beforehand, and aren't among this design's timed runs.", "check_against_measurements": {"summary": "The work of adhesion was compared with published wetting, mostly read at second hand (Harding 1970, Ogino 1973, Li 1992, Gladkikh 2015, and others). Nearly all is of liquid drops, whose works were divided by 0.78, the median ratio of the liquids' measured tensions to the calculated surface energies. On 46 pairs, changes were 0.73 J/m² off, against 0.84 for predicting none, but changes of substrate alone were no better than predicting none, and Fe, Co and Ni on silica came out about 1 J/m² too low. So the least change is supported only for a change of metal. A single contact angle, fitted to all pairs, does better, at 0.60. Pairs that reacted in the laboratory were left out, though some are allowed here, such as Ti on MgO. The angle was not scored, and the height and the barrier are unchecked. Three pairs that were found later, on Y₂O₃ and BaTiO₃, were missed by 0.4 to 0.6 J/m², and leave those figures nearly as they are. Only 16 of the listed crystals were compared, so the rest are unchecked, as are films of Sb, Bi and compounds.", "properties": {"work of adhesion": {"bar": "missed, with an error in a change of 0.73 J/m² where at most 0.45 was allowed, and 73% of signs right where 80% were needed", "least_change_taken_as_resolved": "0.8 J/m²"}}, "failed": {"a work of adhesion's change between two substrates": "an error in a change of 0.68 J/m², against a bar of 0.45 and 0.60 for predicting no change"}}, "known_limit": "The work to part is the strained film's, while the metal's surface energy is the unstrained one. The contact angle, the cap on the work of adhesion and any interface energy therefore mix the two, and may be biased where the strain changes the film's area by over 5%, as it does in this cell. The size of that bias wasn't calculated.", "warnings": ["This face's ending names its highest atoms, or an ionic crystal's highest cation, which needn't make up its whole outer plane.", "A barrier below about 1 eV may be no barrier at all, since r²SCAN's Fermi level stops near its own conduction edge, which lies up to 0.8 eV below HSE06's.", "There is no Hubbard U, and no spin unless the metal is a magnet, so electrons that pass to the oxide's cations are poorly described.", "The film is perfectly ordered, and none of its elements is let gather at a face. Its contact angle is only formal."], "work_of_adhesion_J_per_m2": 0.91, "work_to_part_J_per_m2": 0.91, "work_to_part_before_sides_relax_J_per_m2": 1.22, "work_to_part_by_PET_MAD_J_per_m2": 0.56, "given_back_as_sides_relax_J_per_m2": {"film": 0.11, "ceramic": 0.2}, "contact_angle_degrees": 116, "metal_surface_energy_J_per_m2": 1.61, "ceramic_surface_energy_mean_of_both_faces_J_per_m2": 1.47, "first_layer_above_highest_ceramic_atom_angstrom": 2.4, "first_layer_to_nearest_ceramic_atom": {"Cu–Ca": {"least_angstrom": 4.98, "mean_angstrom": 5.19, "film_atoms": 8, "film_atoms_near_the_least": 6, "near_means_within_angstrom": 0.35}, "Cu–O": {"least_angstrom": 3.2, "mean_angstrom": 3.4, "film_atoms": 8, "film_atoms_near_the_least": 6, "near_means_within_angstrom": 0.35}, "Cu–Ti": {"least_angstrom": 3.15, "mean_angstrom": 3.5, "film_atoms": 8, "film_atoms_near_the_least": 5, "near_means_within_angstrom": 0.35}, "Zn–Ca": {"least_angstrom": 4.3, "mean_angstrom": 4.6, "film_atoms": 8, "film_atoms_near_the_least": 5, "near_means_within_angstrom": 0.35}, "Zn–O": {"least_angstrom": 1.99, "mean_angstrom": 2.49, "film_atoms": 8, "film_atoms_near_the_least": 4, "near_means_within_angstrom": 0.35}, "Zn–Ti": {"least_angstrom": 2.83, "mean_angstrom": 3.04, "film_atoms": 8, "film_atoms_near_the_least": 6, "near_means_within_angstrom": 0.35}}, "in_the_top_angstrom_of_a_cell_of_the_bare_face": "4 O and 2 Ti", "area_angstrom2": 87.2, "film_principal_strains": [-0.0237, -0.065], "angle_as_laid_between_film_shortest_in_plane_bond_and_face_shortest_repeat_degrees": 34.1, "k_mesh": [5, 2, 1], "electron_barrier_with_HSE06_edges_eV": 0.43, "ceramic_HSE06_gap_on_its_mesh_eV": 3.94, "barrier_range_over_the_middle_atoms_eV": 0.15, "barrier_definition": "The bulk's HSE06 conduction edge, lined up on the electrostatic potential at the slab's middle atoms, less the slab's r²SCAN+rVV10 Fermi level. The range is the span of those atoms' line-ups. That span is between single sites of a thin, relaxed slab, and isn't the mean's error. In 173 test designs the innermost atoms alone moved the mean by at most about 0.25 eV.", "bulk_HSE06_and_r2SCAN_edges_seconds_on_16_CPUs": 83, "crystals": ["CaTiO₃ is indexed in Pnma, with a = 5.435 Å, b = 7.608 Å, c = 5.350 Å, as DFT relaxed it. It started from the Crystallography Open Database's entry 1567488, which PET-MAD relaxed first.", "CuZn is indexed in Pm-3m, with a = 2.906 Å, as DFT relaxed it. It started from the Crystallography Open Database's entry 9008814, which PET-MAD relaxed first."], "structure_relaxed_by_PET_MAD": {"cell_angstrom": [[0.0, 5.435, 0.0], [-16.051, 0.0, 0.0], [0.0, 0.0, 33.739]], "elements": ["Ca", "Ca", "Ca", "Ca", "Ca", "Ca", "O", "O", "O", "O", "O", "O", "O", "O", "O", "O", "O", "O", "Ti", "Ti", "Ti", "Ti", "Ti", "Ti", "O", "O", "O", "O", "O", "O", "Ca", "Ca", "Ca", "Ca", "Ca", "Ca", "O", "O", "O", "O", "O", "O", "O", "O", "O", "O", "O", "O", "Ti", "Ti", "Ti", "Ti", "Ti", "Ti", "O", "O", "O", "O", "O", "O", "Ca", "Ca", "Ca", "Ca", "Ca", "Ca", "O", "O", "O", "O", "O", "O", "O", "O", "O", "O", "O", "O", "Ti", "Ti", "Ti", "Ti", "Ti", "Ti", "O", "O", "O", "O", "O", "O", "Ca", "Ca", "Ca", "Ca", "Ca", "Ca", "O", "O", "O", "O", "O", "O", "O", "O", "O", "O", "O", "O", "Ti", "Ti", "Ti", "Ti", "Ti", "Ti", "O", "O", "O", "O", "O", "O", "Zn", "Zn", "Zn", "Zn", "Zn", "Zn", "Zn", "Zn", "Cu", "Cu", "Cu", "Cu", "Cu", "Cu", "Cu", "Cu", "Zn", "Zn", "Zn", "Zn", "Zn", "Zn", "Zn", "Zn", "Cu", "Cu", "Cu", "Cu", "Cu", "Cu", "Cu", "Cu", "Zn", "Zn", "Zn", "Zn", "Zn", "Zn", "Zn", "Zn", "Cu", "Cu", "Cu", "Cu", "Cu", "Cu", "Cu", "Cu", "Zn", "Zn", "Zn", "Zn", "Zn", "Zn", "Zn", "Zn", "Cu", "Cu", "Cu", "Cu", "Cu", "Cu", "Cu", "Cu"], "positions_angstrom": [[-7.94, 0.269, 5.69], [-2.589, 0.269, 5.69], [-13.29, 0.269, 5.69], [-10.785, 2.986, 5.691], [-5.434, 2.986, 5.691], [-0.084, 2.986, 5.691], [-7.679, 2.584, 5.5], [-2.329, 2.584, 5.5], [-13.03, 2.584, 5.5], [-5.696, 5.302, 5.5], [-0.345, 5.302, 5.5], [-11.046, 5.302, 5.5], [-9.102, 4.331, 7.121], [-3.752, 4.331, 7.121], [-14.452, 4.331, 7.121], [-9.622, 1.613, 7.121], [-4.272, 1.613, 7.121], [-14.973, 1.613, 7.121], [-8.026, 2.772, 7.351], [-2.675, 2.772, 7.351], [-13.376, 2.772, 7.351], [-10.699, 0.054, 7.351], [-5.349, 0.054, 7.351], [-16.05, 0.054, 7.351], [-6.944, 1.084, 7.67], [-1.594, 1.084, 7.67], [-12.295, 1.084, 7.67], [-6.43, 3.801, 7.67], [-1.079, 3.801, 7.67], [-11.78, 3.801, 7.67], [-7.991, 5.206, 9.345], [-2.64, 5.206, 9.345], [-13.341, 5.206, 9.345], [-5.385, 2.488, 9.345], [-0.034, 2.488, 9.345], [-10.735, 2.488, 9.345], [-8.423, 2.814, 9.313], [-3.073, 2.814, 9.313], [-13.774, 2.814, 9.313], [-10.303, 0.097, 9.313], [-4.952, 0.097, 9.313], [-15.653, 0.097, 9.313], [-6.469, 3.857, 10.911], [-1.118, 3.857, 10.911], [-11.819, 3.857, 10.911], [-6.907, 1.139, 10.911], [-1.557, 1.139, 10.911], [-12.258, 1.139, 10.911], [-10.696, 5.419, 11.201], [-5.346, 5.419, 11.201], [-16.047, 5.419, 11.201], [-8.031, 2.702, 11.201], [-2.68, 2.702, 11.201], [-13.381, 2.702, 11.201], [-9.584, 1.579, 11.523], [-4.233, 1.579, 11.523], [-14.934, 1.579, 11.523], [-9.143, 4.296, 11.523], [-3.793, 4.296, 11.523], [-14.494, 4.296, 11.523], [-8.077, 0.221, 13.136], [-2.74, 0.226, 13.128], [-13.433, 0.219, 13.124], [-10.638, 2.937, 13.128], [-5.294, 2.945, 13.131], [-16.003, 2.937, 13.128], [-7.603, 2.602, 13.166], [-2.261, 2.602, 13.155], [-12.952, 2.603, 13.15], [-5.772, 5.319, 13.163], [-0.428, 5.318, 13.156], [-11.115, 5.324, 13.154], [-9.155, 4.254, 14.732], [-3.796, 4.275, 14.748], [-14.498, 4.272, 14.737], [-9.579, 1.562, 14.754], [-4.231, 1.552, 14.74], [-14.919, 1.537, 14.72], [-7.996, 2.76, 15.014], [-2.666, 2.759, 15.004], [-13.364, 2.75, 14.99], [-10.714, 0.032, 14.995], [-5.372, 0.046, 15.023], [-0.036, 0.035, 15.0], [-6.912, 1.133, 15.398], [-1.548, 1.13, 15.377], [-12.232, 1.141, 15.383], [-6.479, 3.846, 15.396], [-1.121, 3.849, 15.377], [-11.839, 3.861, 15.38], [-7.875, 5.226, 17.08], [-2.616, 5.221, 17.021], [-13.355, 5.22, 16.954], [-5.445, 2.508, 17.076], [-0.119, 2.496, 17.026], [-10.727, 2.506, 16.956], [-8.426, 2.842, 17.042], [-3.086, 2.789, 16.953], [-13.875, 2.798, 16.939], [-10.185, 0.077, 16.947], [-4.979, 0.079, 16.975], [-15.641, 0.114, 16.996], [-6.545, 3.989, 18.69], [-1.169, 3.963, 18.548], [-11.914, 3.954, 18.427], [-6.864, 1.276, 18.661], [-1.481, 1.244, 18.594], [-12.182, 1.234, 18.426], [-10.706, 5.333, 18.693], [-5.209, 5.319, 18.834], [-16.03, 5.322, 18.8], [-8.095, 2.618, 18.868], [-2.767, 2.597, 18.775], [-13.383, 2.615, 18.702], [-9.628, 1.574, 19.192], [-4.235, 1.59, 19.068], [-14.831, 1.565, 19.232], [-9.303, 4.274, 19.294], [-3.75, 4.306, 19.074], [-14.491, 4.294, 19.159], [-10.115, 1.499, 21.153], [-6.212, 1.445, 21.289], [-2.229, 1.444, 21.718], [-14.332, 1.455, 21.181], [-10.048, 4.16, 21.224], [-6.244, 4.144, 21.419], [-2.261, 4.182, 21.556], [-14.23, 4.205, 21.137], [-12.216, 2.809, 21.77], [-8.108, 2.758, 22.044], [-4.249, 2.803, 22.025], [-0.258, 2.864, 22.047], [-12.117, 0.107, 21.78], [-8.116, 0.136, 22.103], [-4.312, 0.082, 22.002], [-0.238, 0.05, 21.986], [-12.22, 1.467, 24.083], [-8.316, 1.473, 24.166], [-4.153, 1.444, 24.092], [0.005, 1.442, 24.104], [-12.208, 4.175, 24.076], [-8.314, 4.152, 24.125], [-4.164, 4.172, 24.094], [0.017, 4.192, 24.145], [-10.26, 2.803, 23.36], [-6.217, 2.803, 23.859], [-2.078, 2.821, 23.991], [-14.159, 2.832, 23.314], [-10.239, 0.114, 23.409], [-6.242, 0.098, 23.943], [-2.086, 0.078, 23.928], [-14.123, 0.097, 23.281], [-10.175, 1.456, 26.184], [-6.162, 1.456, 26.184], [-2.149, 1.456, 26.184], [-14.188, 1.456, 26.184], [-10.175, 4.173, 26.184], [-6.162, 4.173, 26.184], [-2.149, 4.173, 26.184], [-14.188, 4.173, 26.184], [-12.181, 2.814, 26.184], [-8.168, 2.814, 26.184], [-4.155, 2.814, 26.184], [-0.142, 2.814, 26.184], [-12.181, 0.097, 26.184], [-8.168, 0.097, 26.184], [-4.155, 0.097, 26.184], [-0.142, 0.097, 26.184], [-12.181, 1.456, 28.239], [-8.168, 1.456, 28.239], [-4.155, 1.456, 28.239], [-0.142, 1.456, 28.239], [-12.181, 4.173, 28.239], [-8.168, 4.173, 28.239], [-4.155, 4.173, 28.239], [-0.142, 4.173, 28.239], [-10.175, 2.814, 28.239], [-6.162, 2.814, 28.239], [-2.149, 2.814, 28.239], [-14.188, 2.814, 28.239], [-10.175, 0.097, 28.239], [-6.162, 0.097, 28.239], [-2.149, 0.097, 28.239], [-14.188, 0.097, 28.239]]}, "structure_relaxed_by_DFT": {"cell_angstrom": [[0.0, 5.435, 0.0], [-16.051, 0.0, 0.0], [0.0, 0.0, 33.739]], "elements": ["Ca", "Ca", "Ca", "Ca", "Ca", "Ca", "O", "O", "O", "O", "O", "O", "O", "O", "O", "O", "O", "O", "Ti", "Ti", "Ti", "Ti", "Ti", "Ti", "O", "O", "O", "O", "O", "O", "Ca", "Ca", "Ca", "Ca", "Ca", "Ca", "O", "O", "O", "O", "O", "O", "O", "O", "O", "O", "O", "O", "Ti", "Ti", "Ti", "Ti", "Ti", "Ti", "O", "O", "O", "O", "O", "O", "Ca", "Ca", "Ca", "Ca", "Ca", "Ca", "O", "O", "O", "O", "O", "O", "O", "O", "O", "O", "O", "O", "Ti", "Ti", "Ti", "Ti", "Ti", "Ti", "O", "O", "O", "O", "O", "O", "Ca", "Ca", "Ca", "Ca", "Ca", "Ca", "O", "O", "O", "O", "O", "O", "O", "O", "O", "O", "O", "O", "Ti", "Ti", "Ti", "Ti", "Ti", "Ti", "O", "O", "O", "O", "O", "O", "Zn", "Zn", "Zn", "Zn", "Zn", "Zn", "Zn", "Zn", "Cu", "Cu", "Cu", "Cu", "Cu", "Cu", "Cu", "Cu", "Zn", "Zn", "Zn", "Zn", "Zn", "Zn", "Zn", "Zn", "Cu", "Cu", "Cu", "Cu", "Cu", "Cu", "Cu", "Cu", "Zn", "Zn", "Zn", "Zn", "Zn", "Zn", "Zn", "Zn", "Cu", "Cu", "Cu", "Cu", "Cu", "Cu", "Cu", "Cu", "Zn", "Zn", "Zn", "Zn", "Zn", "Zn", "Zn", "Zn", "Cu", "Cu", "Cu", "Cu", "Cu", "Cu", "Cu", "Cu"], "positions_angstrom": [[-7.94, 0.269, 5.69], [-2.589, 0.269, 5.69], [-13.29, 0.269, 5.69], [-10.785, 2.986, 5.691], [-5.434, 2.986, 5.691], [-0.084, 2.986, 5.691], [-7.679, 2.584, 5.5], [-2.329, 2.584, 5.5], [-13.03, 2.584, 5.5], [-5.696, 5.302, 5.5], [-0.345, 5.302, 5.5], [-11.046, 5.302, 5.5], [-9.102, 4.331, 7.121], [-3.752, 4.331, 7.121], [-14.452, 4.331, 7.121], [-9.622, 1.613, 7.121], [-4.272, 1.613, 7.121], [-14.973, 1.613, 7.121], [-8.026, 2.772, 7.351], [-2.675, 2.772, 7.351], [-13.376, 2.772, 7.351], [-10.699, 0.054, 7.351], [-5.349, 0.054, 7.351], [-16.05, 0.054, 7.351], [-6.944, 1.084, 7.67], [-1.594, 1.084, 7.67], [-12.295, 1.084, 7.67], [-6.43, 3.801, 7.67], [-1.079, 3.801, 7.67], [-11.78, 3.801, 7.67], [-7.991, 5.206, 9.345], [-2.64, 5.206, 9.345], [-13.341, 5.206, 9.345], [-5.385, 2.488, 9.345], [-0.034, 2.488, 9.345], [-10.735, 2.488, 9.345], [-8.423, 2.814, 9.313], [-3.073, 2.814, 9.313], [-13.774, 2.814, 9.313], [-10.303, 0.097, 9.313], [-4.952, 0.097, 9.313], [-15.653, 0.097, 9.313], [-6.469, 3.857, 10.911], [-1.118, 3.857, 10.911], [-11.819, 3.857, 10.911], [-6.907, 1.139, 10.911], [-1.557, 1.139, 10.911], [-12.258, 1.139, 10.911], [-10.696, 5.419, 11.201], [-5.346, 5.419, 11.201], [-16.047, 5.419, 11.201], [-8.031, 2.702, 11.201], [-2.68, 2.702, 11.201], [-13.381, 2.702, 11.201], [-9.584, 1.579, 11.523], [-4.233, 1.579, 11.523], [-14.934, 1.579, 11.523], [-9.143, 4.296, 11.523], [-3.793, 4.296, 11.523], [-14.494, 4.296, 11.523], [-8.081, 0.232, 13.137], [-2.736, 0.231, 13.13], [-13.428, 0.226, 13.126], [-10.639, 2.945, 13.131], [-5.297, 2.95, 13.132], [-16.002, 2.944, 13.13], [-7.604, 2.609, 13.146], [-2.262, 2.613, 13.135], [-12.955, 2.612, 13.13], [-5.773, 5.328, 13.141], [-0.428, 5.325, 13.134], [-11.109, 5.333, 13.134], [-9.152, 4.262, 14.716], [-3.797, 4.284, 14.732], [-14.502, 4.281, 14.717], [-9.579, 1.572, 14.738], [-4.234, 1.558, 14.722], [-14.924, 1.545, 14.705], [-7.997, 2.762, 15.016], [-2.669, 2.758, 15.0], [-13.363, 2.75, 14.99], [-10.707, 0.036, 14.998], [-5.372, 0.046, 15.01], [-0.027, 0.036, 14.997], [-6.918, 1.126, 15.374], [-1.559, 1.129, 15.352], [-12.242, 1.136, 15.354], [-6.464, 3.842, 15.369], [-1.122, 3.846, 15.356], [-11.832, 3.855, 15.354], [-7.889, 5.232, 17.074], [-2.624, 5.225, 17.004], [-13.368, 5.228, 16.94], [-5.442, 2.514, 17.067], [-0.111, 2.498, 17.008], [-10.706, 2.514, 16.948], [-8.402, 2.841, 17.016], [-3.092, 2.789, 16.937], [-13.876, 2.802, 16.908], [-10.188, 0.081, 16.92], [-4.98, 0.084, 16.961], [-15.653, 0.109, 16.969], [-6.556, 3.991, 18.67], [-1.182, 3.961, 18.518], [-11.927, 3.96, 18.38], [-6.848, 1.274, 18.635], [-1.469, 1.245, 18.566], [-12.172, 1.242, 18.378], [-10.72, 5.344, 18.68], [-5.221, 5.33, 18.816], [-16.055, 5.331, 18.786], [-8.072, 2.626, 18.861], [-2.759, 2.61, 18.764], [-13.374, 2.627, 18.679], [-9.604, 1.55, 19.133], [-4.212, 1.576, 19.054], [-14.812, 1.527, 19.17], [-9.317, 4.245, 19.229], [-3.772, 4.291, 19.048], [-14.517, 4.26, 19.109], [-10.124, 1.497, 21.089], [-6.224, 1.449, 21.355], [-2.217, 1.442, 21.701], [-14.318, 1.455, 21.116], [-10.055, 4.167, 21.163], [-6.248, 4.156, 21.465], [-2.247, 4.181, 21.606], [-14.231, 4.208, 21.077], [-12.216, 2.821, 21.738], [-8.148, 2.766, 22.01], [-4.237, 2.801, 22.011], [-0.232, 2.854, 22.008], [-12.107, 0.111, 21.751], [-8.158, 0.133, 22.084], [-4.304, 0.09, 21.999], [-0.208, 0.058, 21.965], [-12.222, 1.464, 24.071], [-8.324, 1.475, 24.146], [-4.145, 1.446, 24.083], [0.025, 1.445, 24.085], [-12.212, 4.172, 24.069], [-8.319, 4.149, 24.109], [-4.162, 4.171, 24.083], [0.04, 4.185, 24.12], [-10.272, 2.807, 23.305], [-6.219, 2.8, 23.809], [-2.063, 2.825, 23.953], [-14.144, 2.827, 23.259], [-10.25, 0.109, 23.401], [-6.245, 0.101, 23.89], [-2.071, 0.078, 23.901], [-14.106, 0.098, 23.221], [-10.174, 1.455, 26.147], [-6.161, 1.455, 26.147], [-2.148, 1.455, 26.147], [-14.187, 1.455, 26.147], [-10.174, 4.172, 26.147], [-6.161, 4.172, 26.147], [-2.148, 4.172, 26.147], [-14.187, 4.172, 26.147], [-12.18, 2.814, 26.147], [-8.168, 2.814, 26.147], [-4.155, 2.814, 26.147], [-0.142, 2.814, 26.147], [-12.18, 0.096, 26.147], [-8.168, 0.096, 26.147], [-4.155, 0.096, 26.147], [-0.142, 0.096, 26.147], [-12.18, 1.455, 28.202], [-8.168, 1.455, 28.202], [-4.155, 1.455, 28.202], [-0.142, 1.455, 28.202], [-12.18, 4.172, 28.202], [-8.168, 4.172, 28.202], [-4.155, 4.172, 28.202], [-0.142, 4.172, 28.202], [-10.174, 2.814, 28.202], [-6.161, 2.814, 28.202], [-2.148, 2.814, 28.202], [-14.187, 2.814, 28.202], [-10.174, 0.096, 28.202], [-6.161, 0.096, 28.202], [-2.148, 0.096, 28.202], [-14.187, 0.096, 28.202]]}, "run_times": ["search of a film's placings with PET-MAD (184 atoms): 142 s on 16 vCPUs (AMD EPYC).", "r²SCAN+rVV10 relaxation of a slab, 5 runs (64 to 184 atoms): 42 to 1,086 s each on 16 vCPUs (AMD EPYC, Intel Xeon).", "r²SCAN+rVV10 levels of a slab (184 atoms): 467 s on 16 vCPUs (Intel Xeon)."]}